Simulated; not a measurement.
{"formula": "C7H5BrO3", "space_group": "P-1", "property": "relaxed structure and formation energy", "method": {"name": "r²SCAN+rVV10", "program": "dft", "known_error": "On molecular and organic crystals with hydrogen in our tests, none with a Hubbard U, it put 14 formation energies 0.1 eV per atom below their measured enthalpies, and made volumes 5% too small, on average. Its competing phases and elements may have used any of our builds. Put on one zero, their energies agreed within 0.13 meV per atom in nine of ten, but about one magnetic run in fifty ended in another state."}, "notes": ["The hull is built from a list of measured and predicted phases of these elements, in the same method. Most of those were relaxed by a learned potential and then loosely by DFT, which in a few left the potential's cell as it was.", "The formation energy leaves out zero-point energy, which matters with so much hydrogen.", "The cohesive energy is relative to free atoms, and not to free molecules.", "An organic compound can lie far above the hull and still keep, since its bonds change only over high barriers.", "The groups are judged by their atoms' distances, and leave out bonds to metals.", "A label such as C1 counts that element's sites, in the structure's order.", "The formation energy is relative to graphite, H₂ molecules, O₂ molecules and solid Br₂.", "Our list of phases has no other structure of this formula, so none was compared.", "In a crystal of molecules, the gap in r²SCAN+rVV10 was typically 35 to 45% narrower than by G₀W₀ in our tests."], "values": {"formation_energy_eV_per_atom": -0.394, "energy_above_hull_meV_per_atom": 201, "cohesive_energy_eV_per_atom": 5.12, "band_gap_eV": 2.83, "gap_is_direct": false, "least_direct_gap_eV": 2.86, "density_g_per_cm3": 2.07, "volume_Å3_per_atom": 10.9, "magnetic_order": "none", "covalent_groups_of_non_metals_per_formula_unit": {"C7H5BrO3": 1}, "dimensions_of_bonding": 0, "is_polar": false, "nearest_neighbours_Å": {"H–O": 0.99, "C–H": 1.08, "C–O": 1.25, "C–C": 1.38, "C–Br": 1.9}, "neighbours": {"C1": "2 O at 1.25 and 1.31 Å (122° apart) and 1 C at 1.46 Å", "C2": "3 C (1 at 1.40, 1 at 1.41 and 1 at 1.46 Å)", "C3, C5 and C7": "1 H at 1.08 Å and 2 C at 1.38 to 1.40 Å (C–C–C 119 to 121°)", "C4": "2 C at 1.38 and 1.40 Å (121° apart) and 1 Br at 1.90 Å", "C6": "1 O at 1.34 Å and 2 C at 1.40 and 1.41 Å", "H1, H3 and H5": "1 C at 1.08 Å", "H2 and H4": "1 O at 0.99 to 1.01 Å, facing 1 O at 1.60 to 1.71 Å (O–H···O 146 to 176°)", "O1 and O3": "1 H at 0.99 to 1.01 Å and 1 C at 1.31 to 1.34 Å", "O2": "1 C at 1.25 Å", "Br": "1 C at 1.90 Å"}, "lowest_mixture_of_other_formulas": [{"formula": "C", "share_of_atoms": 0.406}, {"formula": "(H3O)Br·2H2O", "space_group": "Cc", "share_of_atoms": 0.344, "formation_energy_eV_per_atom": -0.978, "structure_is_from": "the Materials Project"}, {"formula": "(H3O)Br", "space_group": "R3m", "share_of_atoms": 0.156, "formation_energy_eV_per_atom": -0.827, "structure_is_from": "the Materials Project"}, {"formula": "CO2", "space_group": "Pa-3", "share_of_atoms": 0.094, "formation_energy_eV_per_atom": -1.384, "structure_is_from": "the Materials Project"}], "energy_above_that_mixture_meV_per_atom": 201}, "measured": ["Measured at 120 K: a = 6.963 Å, b = 7.171 Å, c = 8.016 Å, α = 82.11°, β = 73.83° and γ = 71.27° (Montis and Hursthouse, CrystEngComm, 2012; COD 7208264). The relaxed volume is 4.0% smaller. In the measured cell, the relaxed fractional coordinates put every atom but H within 0.05 Å of its measured place, and every H within 0.21 Å. A measured place of H is often rough, above all where it was found with X-rays, which hardly see H and put it too near the atom that it is bonded to.", "Measured: volume 11.36 Å³/atom (120 K, diffraction).", "Measured: volume 11.01 Å³/atom (173 K, diffraction)."], "structure": {"cell": {"a": 6.879, "b": 6.967, "c": 8.009, "alpha": 82.38, "beta": 74.04, "gamma": 71.19}, "sites": [["C", "2i", 0.0253, 0.3672, 0.2205], ["C", "2i", 0.046, 0.2883, 0.3946], ["C", "2i", 0.0872, 0.1441, 0.7288], ["C", "2i", 0.1082, 0.807, 0.3121], ["C", "2i", 0.1306, 0.7377, 0.477], ["C", "2i", 0.243, 0.2454, 0.436], ["C", "2i", 0.261, 0.1702, 0.6035], ["H", "2i", 0.1035, 0.087, 0.8585], ["H", "2i", 0.1633, 0.5302, 0.927], ["H", "2i", 0.2814, 0.7007, 0.5101], ["H", "2i", 0.3747, 0.3325, 0.2141], ["H", "2i", 0.4126, 0.1356, 0.6343], ["O", "2i", 0.1601, 0.6017, 0.8096], ["O", "2i", 0.1771, 0.4032, 0.1074], ["O", "2i", 0.4156, 0.2743, 0.3229], ["Br", "2i", 0.3472, 0.8336, 0.1332]], "relaxed_in": "r²SCAN+rVV10", "before_relaxation": {"source": "a measured one from the Crystallography Open Database", "space_group": "P-1", "cell": {"a": 6.963, "b": 7.171, "c": 8.016, "alpha": 82.11, "beta": 73.83, "gamma": 71.27}, "sites": [["C", "2i", 0.0257, 0.3697, 0.2224], ["C", "2i", 0.0453, 0.2886, 0.398], ["C", "2i", 0.0837, 0.1398, 0.7301], ["C", "2i", 0.1087, 0.8104, 0.3111], ["C", "2i", 0.1298, 0.739, 0.4753], ["C", "2i", 0.2385, 0.2443, 0.4399], ["C", "2i", 0.2551, 0.1675, 0.6066], ["H", "2i", 0.0963, 0.0868, 0.8432], ["H", "2i", 0.1686, 0.5328, 0.9139], ["H", "2i", 0.2612, 0.7088, 0.5025], ["H", "2i", 0.3808, 0.3188, 0.2372], ["H", "2i", 0.3862, 0.134, 0.6349], ["O", "2i", 0.1589, 0.5988, 0.8056], ["O", "2i", 0.174, 0.4068, 0.1104], ["O", "2i", 0.413, 0.2729, 0.328], ["Br", "2i", 0.3454, 0.8402, 0.1346]]}}, "notes_on_the_results": {"notes": ["DFT reaches this structure both by itself and after a learned potential has taken the relaxation's first steps. No distortion of lower symmetry was looked for, except any that an order of spins or orbitals brings, so the crystal may be unstable against one.", "The strongest bonds, judged by their lengths, form separate C₇H₅O₃Br groups, and the shortest contact between those is H–O at 1.60 Å. Between atoms other than H it is O–O at 2.61 Å.", "No moments survive from a start with parallel spins.", "The band gap is indirect, from the zone-boundary point k = (0, 0.5, 0.5) to a point near k = (0.21, 0.49, −0.04). The least direct gap lies at a point near k = (0.29, 0.49, −0.07). Here k is in the reciprocal axes of the conventional cell."]}, "run_times": {"relaxation_and_ground_state": ["The learned potential PET-MAD, first guess at the structure, which DFT may not use (32 atoms): 21 s on 4 vCPUs (AMD EPYC).", "r²SCAN+rVV10 single point, 2 runs (32 atoms, 36 k-points, spin-polarised): 12 to 13 s each on 16 vCPUs (AMD EPYC).", "r²SCAN+rVV10 relaxation, 5 runs (32 atoms): from 8 s (36 k-points, 2 steps) to 24 s (36 k-points, 14 steps) on 16 vCPUs (AMD EPYC), summing to 81 s.", "r²SCAN+rVV10 single point with band energies, 3 runs (32 atoms, 36 k-points): from 8 s (bands at 15 k-points) to 15 s (bands at 146 k-points) on 16 vCPUs (AMD EPYC), summing to 35 s.", "Together these used 39 vCPU-minutes."]}}